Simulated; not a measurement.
{"formula": "Ca2Mg3Au2Ga", "space_group": "Cm", "property": "orbital make-up of the electronic states", "method": {"name": "r²SCAN, with Löwdin's projections of the states", "program": "our DFT code", "known_error": "In our tests on 61 crystals, our DFT code and VASP agreed within 0.05 eV on a centre and 1 point on a share nine times in ten, but another choice of orbitals often changes a share by 10 to 60% of itself, and typically moves a centre by 0.1 eV, or by 0.3 for an early metal's d and 0.7 for a metal's p."}, "notes": ["Our DFT code projects the states on free atoms' orbitals, made orthogonal by Löwdin's method, and our own script averages over energy, so counts and shares are approximate.", "A shell's centre is the mean energy of the middle 80% of its filled states, over all its element's atoms, and its marks are the means around their 10% and 90% points. Its count includes its share of the bonds, so a formally empty shell has one too.", "Energies are from the Fermi level, and states are counted down to −12 eV, or −17 for Ga 4s and Ga 4p. A shell may have gaps between its marks, so its centre is a mean and needn't be a level. Weight in a distant band can pull a mark far out, and the centre too.", "Densities of states are of both spins, and are converged to about 5%, except beside narrow peaks and in dips. Those at the Fermi level are averaged over about 0.1 eV, so beside a steep edge they take in its tail.", "The empty d shell of Ca is projected on for the shares, and not for the counts.", "The d shell of Ca is wide enough to take in part of the neighbours' states, so its weight at the Fermi level can be too high.", "These states are calculated without spin–orbit coupling, which would split Au 5d."], "caution": "Some of these results are doubtful; see the notes after them.", "structure": {"cell": {"a": 10.517, "b": 4.326, "c": 7.986, "beta": 91.17}, "sites": [["Ca", "2a", 0, 0, 0], ["Ca", "2a", 0.1205, 0, 0.5256], ["Mg", "2a", 0.4062, 0, 0.3152], ["Mg", "2a", 0.4073, 0, 0.707], ["Mg", "2a", 0.713, 0, 0.2001], ["Au", "2a", 0.2843, 0, 0.0036], ["Au", "2a", 0.8317, 0, 0.5169], ["Ga", "2a", 0.7045, 0, 0.816]], "relaxed_in": "r²SCAN", "starting_structure": "a calculated one from the Open Quantum Materials Database"}, "values": {"filled_shells": {"Au 5d": {"electrons_per_atom": 9.8, "centre_eV": -5.18, "lower_mark_eV": -5.6, "upper_mark_eV": -4.7}, "Ga 4s": {"electrons_per_atom": 1.6, "centre_eV": -6.04, "lower_mark_eV": -8.2, "upper_mark_eV": -2.1}, "Ga 4p": {"electrons_per_atom": 3.2, "centre_eV": -2.29, "lower_mark_eV": -5.7, "upper_mark_eV": -0.4}}, "states_at_the_fermi_level_per_eV_per_atom": 0.47, "mean_states_per_eV_per_atom_in_ranges_from_the_fermi_level": {"−1.5 to 0 eV": 0.41, "−0.3 to 0 eV": 0.44, "0 to 0.3 eV": 0.48, "0 to 1.5 eV": 0.38}, "shares_at_the_fermi_level_percent": {"Ca 3d": 27, "Ga 4p": 21, "Au 5d": 3, "Ga 4s": 1, "the rest": 49}, "states_at_the_fermi_level_per_eV_per_atom_of_its_element": {"Ca 3d": 0.51, "Au 5d": 0.053, "Ga 4s": 0.036, "Ga 4p": 0.79}}, "ground_state": {"method": "r²SCAN", "program": "our DFT code", "energy_above_hull_meV_per_atom": 52, "magnetic_order": "none"}, "notes_on_the_results": {"notes": ["Within 1.5 eV of the Fermi level the density of states, per eV and atom and averaged over about 0.1 eV, is highest (0.55) at −0.60 eV. It stays above half of that from −2.33 to +1.18 eV, which reaches beyond those 1.5 eV. Within 1.5 eV of the Fermi level it is lowest (0.25) at +1.35 eV.", "The rest of the states lies in shells that aren't named, such as most elements' outer s, or in no orbital, as between the atoms. At the Fermi level it is so large that the named shells are a poor description. Most metals' empty p shells aren't projected on, so their neighbours' counts and shares take in part of that weight."]}, "run_times": {"this_property": ["Our DFT code, r²SCAN single point with density of states, 2 runs (8 atoms, 405 k-points, 2,304-point k-mesh for the density of states): 68 to 75 s each on 16 vCPUs (AMD EPYC).", "Of these, the runs added for the analysis of the shells (methods run: r²SCAN) used 20 vCPU-minutes.", "Of these, the runs added for the analysis of the Fermi level (methods run: r²SCAN) used 18 vCPU-minutes.", "A calculation may also rest on runs that weren't added for it."]}}